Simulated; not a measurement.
{"formula": "SrCF", "space_group": "C2/m", "property": "lattice thermal conductivity", "of": {"temperature_K": 300}, "method": {"name": "the phonons' Boltzmann equation with three-phonon, four-phonon and isotope scattering, and wave-like tunnelling between branches, on forces from r²SCAN", "program": "The DFT code, phono3py 4.13 and FourPhonon 1.3, with our own scripts for the force constants", "known_error": "In our tests near 300 K, some in PBEsol, crystals that were too anharmonic for this method or had imaginary modes came out at 0.3 to 4 times the measured value."}, "notes": ["The crystal is taken as perfectly ordered, and any mixing of its elements on one kind of site, as in a solid solution, would usually lower the conductivity, and greatly if their masses differ widely.", "Wavevectors q are in the reciprocal axes of the conventional cell.", "The remaining notes are on the crystal's structure and ground state.", "The gap in r²SCAN is typically 20 to 30% too narrow, by our tests."], "caution": "Some of these results are doubtful; see the notes after them.", "structure": {"cell": {"a": 7.198, "b": 4.097, "c": 7.235, "beta": 95.52}, "sites": [["Sr", "4i", 0.1469, 0, 0.2676], ["C", "4i", 0.453, 0, 0.0682], ["F", "4i", 0.1775, 0, 0.613]], "relaxed_in": "r²SCAN", "starting_structure": "a calculated one from the Alexandria database"}, "values": {"conductivity_W_per_m_K": null}, "ground_state": {"method": "r²SCAN", "program": "dft", "energy_above_hull_meV_per_atom": 16, "magnetic_order": "none"}, "notes_on_the_results": {"notes": ["The conductivity isn't settled, since the calculation gives its phonons a mean width of 21.1% of their frequencies, counting none as over 100%, which is too wide for the method, whose limit is 8%. That width may be the method's error, since the crystal has stiff bonds, with phonons up to 1928 cm⁻¹, and where such bonds swing, as in a molecular ion, this method can overstate four-phonon scattering. Without four-phonon scattering, whose calculated rates are unsure once they are so high, the mean width would be 2.2%. The fitted force constants give no imaginary phonon.", "The solution itself came to 1.28 W/(m K), as a mean over directions. That and the figures below may be far off, and count as no values. In our tests, crystals that were too anharmonic mostly came out at 0.4 to 0.9 times their measured conductivities, but CuI at 4 times. The force constants were fitted to the forces in 244 randomly displaced supercells, with Born charges found by perturbation theory with r²SCAN.", "By direction, the solution came to 1.59 W/(m K) along a, 1.18 along b and 1.13 along c, and its principal values are 1.01, 1.18 and 1.67. The lowest lies 20° from the normal to a and b.", "The heat capacity is 2.02 MJ/(m³ K). In displacements as large as classical thermal motion's, the cubic forces are 19% of the harmonic ones. The strongest bonds set that figure, which says little of a loosely held atom. Over all the modes, most of which carry little heat, the phonons' widths are on average 21.1% of their frequencies, and would be 2.2% without four-phonon scattering. Four-phonon collisions make 66% of the scattering of those that carry the heat.", "Half of the heat is carried by phonons below 76 cm⁻¹, and nine tenths below 151, in a spectrum that reaches 1928 and whose widest gap runs from 373 to 1926. Half is carried by free paths of over 3.1 nm, in modes that hold 2.4% of the heat capacity. Half is carried by phonons that are faster than 2.7 km/s, and half by those that live longer than 1.2 ps. These medians follow whichever modes still carry the heat, so more scattering can raise them.", "By frequency, in steps of 20 cm⁻¹ from zero, the shares of the heat are 5, 23, 13, 12, 12, 12, 10, 5, 2 and 1%, with 5% above 200. By branch, counted from the lowest at each wavevector, the first 6 carry 14, 31, 24, 11, 11 and 3%, and the other 12 together 6%.", "These are the 8 modes with the largest shares of the heat on this mesh of 2,430 wavevectors, each with its number of equivalent wavevectors, its frequency, speed and lifetime, and their joint share: branch 3 at q = (1/9, 0, 0), ×2, 26 cm⁻¹, 5.1 km/s, 31 ps, 5.2%; branch 2 at q = (1/9, 1/15, 0), ×4, 21 cm⁻¹, 2.8 km/s, 25 ps, 2.1%; branch 3 at q = (0, 1/15, 0), ×2, 27 cm⁻¹, 5.0 km/s, 11 ps, 1.8%; branch 3 at q = (1/9, 1/15, 0), ×4, 37 cm⁻¹, 4.9 km/s, 6.7 ps, 1.8%; branch 2 at q = (1/9, 0, 0), ×2, 16 cm⁻¹, 3.1 km/s, 23 ps, 1.4%; branch 2 at q = (0, 1/15, 1/9), ×4, 22 cm⁻¹, 3.4 km/s, 7.6 ps, 1.0%; branch 2 at q = (0, 1/15, 0), ×2, 16 cm⁻¹, 2.9 km/s, 15 ps, 0.9%; branch 3 at q = (0, 0, 1/9), ×2, 26 cm⁻¹, 5.1 km/s, 5.0 ps, 0.8%. The modes nearest Γ also stand for the longer waves that the mesh misses, so their shares, and those of the lowest frequencies, depend on the mesh. The four-phonon rates are sampled at random, so the lifetime and share of a mode that is scattered mostly that way can be far off.", "It would be the same with one isotope of each element, and the same by relaxation times, which treat every collision as resisting the flow. Tunnelling between modes gives 29% of it, or 0.37 W/(m K), which is left out of the shares of the heat above. Our own correction for the longest sound waves, which phono3py's mesh samples poorly, gives 6% of the conductivity. In grains of 100 nm, whose walls scatter every phonon, it is 1.18 W/(m K), or 92% as much. That includes 0.37 W/(m K) of tunnelling, which was calculated again with the walls' scattering added to the modes' widths. Of the heat in those grains, tunnelling aside, half is carried below 83 cm⁻¹ and nine tenths below 156, and the lowest three branches carry 65%. With tunnelling, the conductivity within such a grain is 1.39 W/(m K) along a, 1.09 along b and 1.09 along c. Tunnelling isn't calculated again for the mean value with one isotope of each element, but is held at 0.37 W/(m K). No value is given without four-phonon scattering, since it came out over three times as high or unphysical, as can happen where a mode has almost no three-phonon decay on the mesh.", "By the fitted force constants, the lowest optical mode at Γ is 81 cm⁻¹, moving the atoms mostly along b, with 87% of its kinetic energy on Sr; and the lowest mode of the waves that double the cell, at q = (0, 0, 1/2), is 36 cm⁻¹, moving the atoms mostly along b, with 75% of its kinetic energy on Sr and 19% on F. Under 40 cm⁻¹ the fit can be off by tens of cm⁻¹, and can hide a weak instability. A mode can be low because its atoms are heavy, so these shares needn't show which atom is held most loosely.", "At 300 K its phonons are strongly damped. Heat then also shifts their frequencies, which is left out, and can change the value by a third or more. The widths and the four-phonon share may be too high, and the conductivity too low, since the crystal has stiff bonds, with phonons up to 1928 cm⁻¹, and where such bonds swing, as in a molecular ion, this method can overstate four-phonon scattering.", "A separate calculation of its harmonic spectrum, by frozen waves, found no imaginary mode at its own wavevectors."]}, "run_times": {"this_property": ["Drawing of randomly displaced supercells: 2 s on 4 vCPUs (AMD EPYC).", "r²SCAN single point, 248 runs: from 5 s (18 atoms, 2×2×2 k-mesh) to 18 s (30 atoms, 12 k-points) on 4 vCPUs (AMD EPYC), summing to 39 min.", "r²SCAN DFPT permittivity and Born charges with their ground state (6 atoms, 96 k-points, further k-points of its own for the field's response): 9 s on 16 vCPUs (AMD EPYC).", "phono3py and FourPhonon, phonon Boltzmann transport with three-phonon scattering and randomly sampled four-phonon processes, after a fit of force constants to given forces (6 atoms, 2,430 three-phonon q-points): 7.9 min on 16 vCPUs (AMD EPYC).", "Together these used 4.7 vCPU-hours."]}}